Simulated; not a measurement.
{"formula": "ErPdAl", "space_group": "Pnma", "property": "Bader charges", "method": {"name": "r²SCAN, with Bader's analysis of the density", "program": "our DFT code", "known_error": "In our tests on ten compounds of lanthanides with 4f in the core, our DFT code's charge on the lanthanide was 0.03 to 0.08 e higher than VASP's, and no other element's differed by more."}, "notes": ["A Bader charge is not an oxidation state: in a salt it's usually smaller, and in an alloy it also counts how the atoms share the space.", "Our own script averages the atoms' charges, and gives any maximum of the density on a bond between two like atoms of a non-metal or metalloid to those atoms.", "Electrons between the atoms, as in an electride, count as an atom's unless the density has a maximum there.", "The remaining notes are on the crystal's structure and ground state.", "Er is calculated as trivalent, with its 4f electrons held in the core, so their moment and levels are left out. Its PAW file is pslibrary's, regenerated with an added f projector that was set by agreement with VASP."], "structure": {"cell": {"a": 6.807, "b": 4.397, "c": 7.717}, "sites": [["Er", "4c", 0.0335, 0.25, 0.1799], ["Pd", "4c", 0.2686, 0.25, 0.8808], ["Al", "4c", 0.142, 0.25, 0.5614]], "relaxed_in": "r²SCAN", "starting_structure": "a calculated one from the Materials Project"}, "values": {"mean_charges_e": {"Er": 1.54, "Pd": -2.54, "Al": 1.0}, "mean_basin_volumes_Å3": {"Er": 16.2, "Pd": 29.3, "Al": 12.2}}, "ground_state": {"method": "r²SCAN", "program": "our DFT code", "energy_above_hull_meV_per_atom": 0, "magnetic_order_without_4f_moments": "none"}, "run_times": {"this_property": ["Our DFT code, r²SCAN single point with Bader charges (12 atoms, 400 k-points): 15 s on 16 vCPUs (AMD EPYC)."]}}